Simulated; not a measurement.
{"formula": "ScHf2Zn9", "space_group": "R-3m", "property": "relaxed structure and formation energy", "method": {"name": "r²SCAN", "program": "dft", "known_error": "On alloys and other crystals with few anions or none in our tests, it missed measured formation enthalpies by 0.05 eV per atom and volumes by 1.5% on average. Its competing phases and elements may have used any of our builds. Put on one zero, their energies agreed within 0.13 meV per atom in nine of ten, but about one magnetic run in fifty ended in another state."}, "notes": ["A learned potential took the relaxation's first steps, and DFT finished it. No distortion of lower symmetry was looked for, except any that an order of spins or orbitals brings, so the crystal may be unstable against one.", "The values with spin–orbit coupling rest on a further run, with no atom moved and the spins started along c. All the others leave it out.", "The hull is built from a list of measured and predicted phases of these elements, in the same method. Most of those were relaxed by a learned potential and then loosely by DFT, which in a few left the potential's cell as it was.", "In our tests the cohesive energies of 22 transition metals missed by 0.4 eV per atom on average, and a compound carries its elements' errors in proportion.", "The states at the Fermi level are averaged over about 0.1 eV.", "A label such as Zn1 counts that element's sites, in the structure's order.", "The formation energy is relative to hcp Sc (ferromagnetic in r²SCAN, unlike the real metal; the moments lower that metal by about 40 meV per Sc atom), hcp Hf and hcp Zn.", "Our list of phases has no other structure of this formula, so none was compared.", "r²SCAN can give a metal moments that are too large, or that the real one lacks, and can choose the wrong order."], "structure": {"cell": {"a": 5.163, "c": 24.655}, "sites": [["Sc", "3a", 0, 0, 0], ["Hf", "6c", 0, 0, 0.1437], ["Zn", "3b", 0, 0, 0.5], ["Zn", "6c", 0, 0, 0.3349], ["Zn", "18h", 0.1632, 0.8368, 0.2488]], "relaxed_in": "r²SCAN", "before_relaxation": {"source": "a calculated one from the Alexandria database", "space_group": "R-3m", "cell": {"a": 5.228, "c": 24.848}, "sites": [["Sc", "3a", 0, 0, 0], ["Hf", "6c", 0, 0, 0.1431], ["Zn", "3b", 0, 0, 0.5], ["Zn", "6c", 0, 0, 0.3351], ["Zn", "18h", 0.1628, 0.8372, 0.2483]]}}, "values": {"formation_energy_eV_per_atom": -0.28, "energy_above_hull_meV_per_atom": 3, "cohesive_energy_eV_per_atom": 2.78, "band_gap_eV": 0.0, "states_at_fermi_level_per_eV_per_atom": 0.47, "unenhanced_sommerfeld_coefficient_mJ_per_K2_per_mol_of_atoms": 1.12, "density_g_per_cm3": 8.67, "volume_Å3_per_atom": 15.81, "magnetic_order": "ferromagnetic", "kind_of_order_is_decided_in_this_method": true, "net_moment_μB_per_formula_unit": 1.78, "formation_energy_with_spin_orbit_eV_per_atom": -0.28, "band_gap_with_spin_orbit_eV": 0.0, "states_at_fermi_level_with_spin_orbit_per_eV_per_atom": 0.47, "dimensions_of_bonding": 3, "is_polar": false, "nearest_neighbours_Å": {"Zn–Zn": 2.53, "Hf–Zn": 2.97, "Sc–Zn": 2.98}, "neighbours": {"Sc": "18 Zn (6 at 2.98 and 12 at 3.32 Å) and 2 Hf at 3.54 Å", "Hf": "12 Zn (9 at 2.97 and 3 at 3.03 Å), 3 Hf at 3.19 Å and 1 Sc at 3.54 Å", "Zn1": "6 Zn at 2.53 Å and 6 Hf at 3.03 Å [icosahedron]", "Zn2": "9 Zn (3 at 2.55, 3 at 2.58 and 3 at 2.98 Å) and 3 Sc at 2.98 Å", "Zn3": "7 Zn at 2.53 to 2.64 Å, 3 Hf at 2.97 Å and 2 Sc at 3.32 Å [icosahedron]"}, "lowest_mixture_of_other_formulas": [{"formula": "HfZn2", "space_group": "Fd-3m", "share_of_atoms": 0.5, "formation_energy_eV_per_atom": -0.288, "structure_is_from": "the Materials Project"}, {"formula": "Sc3Zn17", "space_group": "Im-3", "share_of_atoms": 0.417, "formation_energy_eV_per_atom": -0.263, "structure_is_from": "the Materials Project"}, {"formula": "ScZn3", "space_group": "Pnma", "share_of_atoms": 0.083, "formation_energy_eV_per_atom": -0.359, "structure_is_by_analogy": true}], "energy_above_that_mixture_meV_per_atom": 3}, "run_times": {"relaxation_and_ground_state": ["The learned potential PET-MAD, first guess at the structure, which DFT may not use (12 atoms): 11 s on 4 vCPUs (Intel Xeon).", "r²SCAN single point, 5 runs (12 atoms): from 13 s (256 k-points, light settings) to 42 s (256 k-points, spin-polarised, light settings) on 4 vCPUs (AMD EPYC), summing to 2.1 min.", "r²SCAN single point, 13 runs (spin-polarised): from 13 s (24 atoms, 128 k-points, light settings) to 2.1 min (24 atoms, 256 k-points) on 16 vCPUs (AMD EPYC), summing to 7.5 min.", "r²SCAN relaxation, 4 runs (spin-polarised): from 17 s (12 atoms, 196 k-points, 5 steps) to 2.8 min (24 atoms, 120 k-points, 5 steps) on 16 vCPUs (AMD EPYC), summing to 4.8 min.", "r²SCAN single point with band energies (12 atoms, 512 k-points, bands at 150 k-points, spin-polarised): 28 s on 16 vCPUs (AMD EPYC).", "r²SCAN single point with density of states (12 atoms, 108 k-points, 864-point k-mesh for the density of states, spin-polarised): 20 s on 16 vCPUs (AMD EPYC).", "r²SCAN+SOC single point with density of states (12 atoms, 108 k-points, 864-point k-mesh for the density of states): 50 s on 16 vCPUs (AMD EPYC).", "Together these used 3.9 vCPU-hours."]}}